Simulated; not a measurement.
{"formula": "VNiCuZn", "space_group": "P4mm", "property": "magnetic ordering temperature, exchange couplings and magnons", "method": {"name": "r²SCAN linear response, with a classical Monte Carlo", "program": "The DFT code and UppASD 6.0.2"}, "notes": ["The spins are turned slightly, with all the electrons free to relax, and the energy is mapped on E = −Σ J e·e over pairs of unit vectors, so a positive J favours parallel spins.", "The Curie–Weiss temperature is much rougher than an ordering temperature, and can have the wrong sign where couplings compete.", "A coupling's neighbours are the number of such pairs that an atom of its first site has, on average.", "The remaining notes are on the crystal's structure and ground state.", "r²SCAN can give a metal moments that are too large, or that the real one lacks, and can choose the wrong order."], "caution": "Some of these results are doubtful; see the notes after them.", "structure": {"cell": {"a": 2.588, "c": 7.232}, "sites": [["V", "1a", 0, 0, 0], ["Ni", "1b", 0.5, 0.5, 0.244], ["Cu", "1b", 0.5, 0.5, 0.7328], ["Zn", "1a", 0, 0, 0.4806]], "relaxed_in": "r²SCAN", "starting_structure": "a calculated one from the Alexandria database"}, "values": {"neel_temperature_K": 238, "mean_field_temperature_K": 348, "curie_weiss_temperature_K": -342, "model_keeps_the_order": true, "magnon_bandwidth_meV": 137, "fastest_magnon_speed_km_per_s": 46, "mean_spins_with_what_they_induce_μB": {"V": 1.45}, "chief_couplings": [{"pair": "V–V", "distance_Å": 2.59, "neighbours": 4, "spins": "opposed", "J_meV": -23.8}, {"pair": "V–V", "distance_Å": 3.66, "neighbours": 4, "spins": "parallel", "J_meV": -5.0}, {"pair": "V–V", "distance_Å": 5.18, "neighbours": 4, "spins": "parallel", "J_meV": -3.8}, {"pair": "V–V", "distance_Å": 5.79, "neighbours": 8, "spins": "opposed", "J_meV": -1.1}, {"pair": "V–V", "distance_Å": 7.68, "neighbours": 8, "spins": "opposed", "J_meV": 2.3}, {"pair": "V–V", "distance_Å": 8.11, "neighbours": 8, "spins": "parallel", "J_meV": 1.9}, {"pair": "V–V", "distance_Å": 8.18, "neighbours": 8, "spins": "parallel", "J_meV": 1.8}]}, "ground_state": {"method": "r²SCAN", "program": "dft", "energy_above_hull_meV_per_atom": 53, "magnetic_order": "antiferromagnetic"}, "notes_on_the_results": {"notes": ["The state that began with all its spins parallel has lost its moments, and lies 44 meV per spin above this order in r²SCAN, which is far less than parallel spins do in the model. So its spins don't follow the model, and none of these values can be relied on.", "In this calculation it is a metal.", "All of one atom's couplings add up to: V +90.0 meV. In such a sum each counts as positive where it favours this order. The model fades them out between 12 and 24 Å, and each sum is of the faded ones, though the chief couplings are given whole. Couplings that aren't listed change these sums markedly. In the model, parallel spins lie 89 meV per spin above this order, with the structure held.", "In the model this order is stable against every small turn, so no spiral, canting or other order lies lower.", "Couplings that oppose this order cancel 46% of those that favour it. The Monte Carlo's figure is sensitive to errors in that share.", "The magnons are from linear spin-wave theory without anisotropy. The higher magnons would be broadened by the electrons' spin flips.", "The response is on a k-mesh of 1,000 points, with a smearing of 0.1 eV.", "A metal's distant couplings converge slowly. In our test on 142 metals of up to 16 atoms, by the force theorem, a k-mesh 1.5 times as fine, with the couplings faded out by 36 Å, changed the mean-field temperature by a median 1%. It changed those stiffnesses and magnon speeds that we would give as values by a median 3%, and one in ten by over 14%, and it reversed the order's stability against small turns in 9 of the metals."]}, "run_times": {"this_property": ["r²SCAN single point (8 atoms, 144 k-points, spin-polarised, light settings): 9 s on 4 vCPUs (AMD EPYC).", "r²SCAN single point with exchange couplings (8 atoms, 1,000 k-points, spin-polarised): 8.6 min on 8 vCPUs (Intel Xeon).", "UppASD, classical Heisenberg Monte Carlo temperature scan with the model's ground state and spin waves (2 spins and 1,202 couplings per cell, supercells of some thousands of spins): 4.8 min on 4 vCPUs (AMD EPYC).", "Together these used 89 vCPU-minutes."]}}